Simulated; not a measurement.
{"formula": "ZnS2O6F2", "space_group": "P-3", "property": "one free layer's structure and bands, and the energy to peel it off the crystal", "method": {"name": "r²SCAN+rVV10, with HSE06 for the gap that is marked so", "program": "dft", "known_error": "In our tests its exfoliation energies lay within the wide scatter of measurements for three crystals and 35% under the one measurement for a fourth, the gaps of 11 monolayers were on average a fifth narrower than tunnelling spectra give on a substrate (which itself narrows them), and the ionisation energies of three dichalcogenides were within 0.15 eV of the usual values on a substrate, so that with the narrow gaps their affinities came out 0.4 to 0.6 eV too large, while wide-gap BN's ionisation energy was 1.5 eV too small. Those tests were all without HSE06."}, "notes": ["The layer's values leave out spin–orbit coupling.", "The shortest contact between the crystal's layers is F–F.", "The layer was relaxed with about 14 Å of vacuum between its images, keeping its symmetry, and wasn't tested for distortions or unstable vibrations. Its cell is converged to about 0.3% by its stress, with any steps made between relaxations in fixed cells.", "The space group and the ground state are the bulk crystal's, as are the sizes of the errors in the later notes, though their warnings about the method hold for the layer too.", "The remaining notes are on the crystal's structure and ground state.", "The gap in r²SCAN+rVV10 is typically 20 to 30% too narrow, by our tests."], "caution": "Some of these results are doubtful; see the notes after them.", "values": {"exfoliation_energy_meV_per_Å2": 12.3, "exfoliation_energy_meV_per_atom": 24, "layer_band_gap_eV": 6.18, "layer_gap_is_direct": false, "layer_least_direct_gap_eV": 6.96, "layer_valence_top_at": "M", "layer_conduction_bottom_at": "Γ", "layer_band_gap_hse06_eV": 7.52, "layer_ionisation_energy_eV": 8.3, "layer_electron_affinity_eV": 2.12, "layer_magnetic_order": "none", "layer_thickness_between_outermost_nuclei_Å": 6.23, "layer_strain_when_freed_percent": -0.4, "layer_spacing_in_the_crystal_Å": 6.68, "shortest_contact_between_layers_Å": 2.89}, "structure": {"free_layer": {"layer_group_in_its_standard_setting": "p-3", "cell": {"a": 4.918, "b": 4.918, "gamma": 120.0}, "columns": ["element", "x", "y", "height_Å"], "atoms": [["Zn", 0.0, 0.0, 0.0], ["S", 0.3333, 0.6667, -1.558], ["S", 0.6667, 0.3333, 1.558], ["O", 0.0632, 0.3668, -1.22], ["O", 0.3036, 0.9368, -1.22], ["O", 0.6332, 0.6964, -1.22], ["O", 0.3668, 0.3036, 1.22], ["O", 0.6964, 0.0632, 1.22], ["O", 0.9368, 0.6332, 1.22], ["F", 0.3333, 0.6667, -3.114], ["F", 0.6667, 0.3333, 3.114]], "relaxed_in": "r²SCAN+rVV10"}, "bulk_crystal": {"cell": {"a": 4.936, "c": 6.68}, "sites": [["Zn", "1a", 0, 0, 0], ["S", "2d", "1/3", "2/3", 0.2323], ["O", "6g", 0.0656, 0.3668, 0.1819], ["F", "2d", "1/3", "2/3", 0.4653]], "relaxed_in": "r²SCAN+rVV10", "starting_structure": "a calculated one from the Alexandria database"}}, "ground_state": {"method": "r²SCAN+rVV10", "program": "dft", "energy_above_hull_meV_per_atom": 0, "magnetic_order": "none"}, "notes_on_the_results": {"notes": ["Where the edges lie is less sure than the gap, since other valleys may come close.", "In HSE06, by the DFT code, at the same positions and without spin–orbit coupling, the layer's gap is 7.52 eV, indirect by 0.80 eV. The crystal's gap in HSE06 is 7.37 eV."]}, "run_times": {"this_property": ["r²SCAN+rVV10 single point, 7 runs (11 atoms): from 6 s to 10 s (both of those: 100 k-points) on 4 vCPUs (AMD EPYC), summing to 60 s.", "r²SCAN+rVV10 relaxation in a fixed cell, 3 runs (11 atoms, 25 k-points, cell with vacuum): from 7 s (5 steps) to 9 s (7 steps) on 16 vCPUs (AMD EPYC), summing to 23 s.", "r²SCAN+rVV10 single point with band energies, 2 runs (11 atoms, 25 k-points, cell with vacuum): 4 s (bands at 56 k-points) and 8 s (bands at 36 k-points) on 16 vCPUs (AMD EPYC).", "HSE06 single point with band energies, 2 runs (11 atoms): 13 s (36 k-points, bands at 1 k-point) and 14 s (16 k-points, bands at 2 k-points, cell with vacuum) on 16 vCPUs (AMD EPYC).", "Together these used 21 vCPU-minutes."]}}